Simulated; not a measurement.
{"formula": "Ag2GaSn", "space_group": "P4/mmm", "property": "Bader charges", "method": {"name": "r²SCAN, with Bader's analysis of the density", "program": "our DFT code", "known_error": "In our tests on over 100 crystals, our DFT code's and VASP's mean charges of an element differed by 0.01 e in the median, and by about 0.3 e at most, in perchlorates, where our DFT code's match a calculation with all the electrons."}, "notes": ["A Bader charge is not an oxidation state: in a salt it's usually smaller, and in an alloy it also counts how the atoms share the space.", "Our own script averages the atoms' charges, and gives any maximum of the density on a bond between two like atoms of a non-metal or metalloid to those atoms.", "Electrons between the atoms, as in an electride, count as an atom's unless the density has a maximum there.", "The values leave out spin–orbit coupling.", "The remaining notes are on the crystal's structure and ground state.", "r²SCAN puts grey tin, the reference for Sn, about 0.1 eV per atom too far below white tin, the metal (against the real difference in Mehl et al., arXiv:2010.07168). So a metal's formation energy can be about 0.1 eV too high for each Sn atom, as our fit to measured intermetallics also finds, with a wide scatter. That changes its energy above the hull only where elemental Sn is a competing phase."], "structure": {"cell": {"a": 4.205, "c": 4.379}, "sites": [["Ag", "2e", 0, 0.5, 0.5], ["Ga", "1a", 0, 0, 0], ["Sn", "1c", 0.5, 0.5, 0]], "relaxed_in": "r²SCAN", "starting_structure": "a calculated one from the Alexandria database"}, "values": {"mean_charges_e": {"Ag": -0.1, "Ga": 0.05, "Sn": 0.14}, "mean_basin_volumes_Å3": {"Ag": 18.9, "Ga": 17.8, "Sn": 21.8}}, "ground_state": {"method": "r²SCAN", "program": "our DFT code", "energy_above_hull_meV_per_atom": 143, "magnetic_order": "none"}, "run_times": {"this_property": ["Our DFT code, r²SCAN single point with Bader charges (4 atoms, 2,662 k-points): 26 s on 4 vCPUs (Intel Xeon)."]}}